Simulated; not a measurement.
{"material": "amorphous Al₂Ti₂O₇ on Ge", "family": "amorphous insulators on silicon, germanium and other cubic channels", "design": {"channel": "Ge", "host": "Ti", "guest": "Al", "share": 0.5, "nitrogen": 0}, "what": "one cell of amorphous Al₂Ti₂O₇", "formula": "Al20Ti20O70", "method": "Quenched from the melt with the learned potential PET-MAD, which also gave the vibrations, and relaxed with its cell in r²SCAN (our DFT code). The gap with vibrations is from one snapshot, so its difference from the gap at rest is noisy. A gap is at Γ. It passes over one filled level for every 20 anions, and up to as many empty ones that are spread over fewer than ten atoms. The optical permittivity is from r²SCAN in VASP.", "check_against_measurements": {"summary": "This method failed its check, against internal photoemission from one group on 12 channels and photoemission from seven groups on silicon. Between channels, a change in the insulator's conduction edge over the channel's valence edge was 0.68 eV off (root mean square), where 0.5 was allowed and predicting no change gives 0.70. A change of insulator was 0.69 eV off for electrons, against 0.64, and 0.87 for holes, against 0.92. Without silica, both were about twice as far off as predicting no change. Against internal photoemission, the conduction edges of insulators other than silica lay 0.5 eV too low on silicon, on average, and 0.5 eV too high on germanium. Barriers for holes were 0.7 eV too high on average, and Al₂O₃'s and HfO₂'s on silicon 0.9 to 2.3 eV too high. Nine of the alloy channels weren't compared, SiGe among them. The channel's gap, which the barrier for electrons subtracts, is unchecked, as are the density, the permittivity and the bonds.", "properties": {}}, "caveats": ["By our own rule, a cell is partly crystallised if its cations' strongest Bragg peak is over half a perfect crystal's. Glassy ones have 0.15 to 0.4 of it, and some lie between.", "The hybrid's gaps of these glasses can miss those of real films by about 2 eV either way. Silica's is 9.9 eV against a measured 8.9 (Afanas'ev and Stesmans, 2000)."], "quench_ps": 13.8, "partly_crystallised": false, "density_g_cm3": 3.273, "optical_permittivity_zz": 3.772, "gap_ev": {"r2scan": 3.298, "hse06": 4.547, "dielectric_dependent_pbe0": 5.469, "dielectric_dependent_pbe0_with_vibrations": 5.379}, "cations": {"Al": {"anions_around": 4.6, "median_bond_angstrom": 1.811}, "Ti": {"anions_around": 5.45, "median_bond_angstrom": 1.952}}, "largest_force_left_ev_angstrom": 0.03, "structure_from_learned_potential": {"lattice_angstrom": [[11.04, 0.0, 0.0], [0.0, 11.04, 0.0], [0.0, 0.0, 11.04]], "sites_fractional": [["Al", 0.8919, 0.4502, 0.7667], ["O", 0.6565, 0.6707, 0.7945], ["O", 0.4826, 0.9947, 0.0103], ["Al", 0.4694, 0.3973, 0.1152], ["O", 0.5487, 0.2087, 0.143], ["O", 0.3114, 0.1913, 0.4124], ["O", 0.4389, 0.7282, 0.9109], ["Ti", 0.1983, 0.8097, 0.4109], ["O", 0.8487, 0.9902, 0.4108], ["O", 0.2486, 0.5954, 0.2345], ["O", 0.7533, 0.0633, 0.7526], ["O", 0.7305, 0.8901, 0.1906], ["O", 0.1327, 0.8684, 0.8134], ["O", 0.9109, 0.0591, 0.1734], ["Ti", 0.9492, 0.2317, 0.6345], ["Al", 0.5763, 0.5021, 0.384], ["Ti", 0.585, 0.0722, 0.7009], ["O", 0.8493, 0.2884, 0.7619], ["Al", 0.9076, 0.5394, 0.2689], ["Ti", 0.0308, 0.729, 0.7809], ["O", 0.9362, 0.0236, 0.9098], ["Al", 0.1736, 0.4895, 0.8855], ["Al", 0.8339, 0.4288, 0.5194], ["O", 0.6128, 0.8921, 0.7251], ["Ti", 0.3935, 0.6652, 0.2766], ["O", 0.5614, 0.4057, 0.2569], ["O", 0.6094, 0.1927, 0.5933], ["O", 0.3427, 0.3309, 0.2027], ["O", 0.5883, 0.6519, 0.3152], ["Ti", 0.7613, 0.6644, 0.9203], ["Ti", 0.5717, 0.1337, 0.9982], ["O", 0.205, 0.9113, 0.5381], ["O", 0.2699, 0.8254, 0.2533], ["O", 0.7337, 0.189, 0.2994], ["Al", 0.7702, 0.9058, 0.7722], ["Al", 0.2778, 0.7871, 0.8797], ["O", 0.2218, 0.0641, 0.7279], ["Ti", 0.2018, 0.4432, 0.2115], ["O", 0.2546, 0.8555, 0.0286], ["O", 0.5415, 0.4921, 0.5433], ["O", 0.4353, 0.5557, 0.1117], ["Ti", 0.0429, 0.003, 0.7615], ["Al", 0.3121, 0.9574, 0.6467], ["O", 0.3609, 0.8508, 0.751], ["O", 0.935, 0.5067, 0.4234], ["Al", 0.0056, 0.0097, 0.4408], ["Al", 0.6795, 0.2435, 0.4494], ["Ti", 0.7833, 0.0284, 0.273], ["Ti", 0.4317, 0.3157, 0.81], ["O", 0.6643, 0.6735, 0.0589], ["Al", 0.1677, 0.2524, 0.4204], ["O", 0.4931, 0.1447, 0.8193], ["O", 0.0707, 0.9005, 0.3356], ["Ti", 0.0844, 0.5387, 0.5208], ["Ti", 0.8317, 0.1733, 0.8941], ["Al", 0.0476, 0.1392, 0.2022], ["O", 0.4784, 0.7849, 0.1629], ["Ti", 0.8553, 0.9375, 0.0372], ["O", 0.8326, 0.6703, 0.2509], ["O", 0.0251, 0.6285, 0.6559], ["O", 0.1511, 0.0375, 0.1391], ["O", 0.9836, 0.8448, 0.0814], ["O", 0.1809, 0.4396, 0.0349], ["O", 0.5266, 0.2138, 0.3958], ["O", 0.4104, 0.5255, 0.3761], ["O", 0.3965, 0.0454, 0.2324], ["O", 0.0185, 0.4466, 0.8752], ["O", 0.5543, 0.4339, 0.7909], ["O", 0.7688, 0.8454, 0.923], ["O", 0.7672, 0.4999, 0.6507], ["O", 0.4791, 0.6545, 0.6647], ["O", 0.0611, 0.1439, 0.3637], ["Ti", 0.3874, 0.5866, 0.5343], ["O", 0.4356, 0.3176, 0.9683], ["O", 0.8968, 0.2698, 0.0022], ["Ti", 0.1287, 0.8823, 0.1562], ["Ti", 0.0029, 0.3963, 0.0573], ["O", 0.974, 0.4096, 0.6242], ["O", 0.7104, 0.4055, 0.4125], ["O", 0.7297, 0.0707, 0.0161], ["O", 0.1236, 0.2549, 0.5749], ["O", 0.925, 0.675, 0.8883], ["O", 0.0466, 0.1809, 0.7837], ["O", 0.7863, 0.494, 0.8891], ["O", 0.8393, 0.4137, 0.1864], ["O", 0.6737, 0.243, 0.8988], ["O", 0.2441, 0.5224, 0.5802], ["O", 0.3637, 0.2541, 0.6511], ["Al", 0.6631, 0.3982, 0.9077], ["Al", 0.6948, 0.7279, 0.2174], ["O", 0.0762, 0.2853, 0.1573], ["O", 0.8336, 0.2553, 0.518], ["O", 0.3567, 0.7298, 0.4424], ["O", 0.0341, 0.5177, 0.175], ["Al", 0.5031, 0.6774, 0.0436], ["O", 0.6284, 0.4132, 0.0576], ["Al", 0.4168, 0.2, 0.2755], ["Al", 0.4337, 0.1793, 0.5227], ["Ti", 0.6966, 0.3346, 0.1997], ["Al", 0.6108, 0.5469, 0.6799], ["O", 0.1886, 0.6486, 0.8542], ["O", 0.1526, 0.4024, 0.3719], ["O", 0.4432, 0.031, 0.5917], ["O", 0.1093, 0.674, 0.4371], ["Al", 0.507, 0.7732, 0.7679], ["O", 0.9224, 0.8659, 0.7273], ["O", 0.2589, 0.368, 0.8111], ["Ti", 0.203, 0.2308, 0.7148], ["Ti", 0.3884, 0.9265, 0.1282], ["O", 0.9937, 0.0566, 0.5984]]}, "structure_after_r2scan": {"lattice_angstrom": [[10.852, -0.17, 0.122], [-0.17, 10.992, 0.103], [0.122, 0.103, 11.136]], "sites_fractional": [["Al", 0.907, 0.4746, 0.7528], ["O", 0.6573, 0.6731, 0.7964], ["O", 0.4837, 0.9968, 0.0119], ["Al", 0.4729, 0.3787, 0.0985], ["O", 0.5478, 0.211, 0.149], ["O", 0.3089, 0.18, 0.4119], ["O", 0.4388, 0.7438, 0.9204], ["Ti", 0.1855, 0.8099, 0.4274], ["O", 0.8308, 0.9945, 0.4101], ["O", 0.282, 0.5926, 0.2157], ["O", 0.7627, 0.064, 0.7469], ["O", 0.7218, 0.8906, 0.1892], ["O", 0.1343, 0.8746, 0.8267], ["O", 0.9047, 0.066, 0.1742], ["Ti", 0.946, 0.236, 0.631], ["Al", 0.5677, 0.5022, 0.3836], ["Ti", 0.5906, 0.0676, 0.6928], ["O", 0.8558, 0.3036, 0.7566], ["Al", 0.9126, 0.5425, 0.2578], ["Ti", 0.0281, 0.7254, 0.8108], ["O", 0.9389, 0.0236, 0.9109], ["Al", 0.1868, 0.4912, 0.8799], ["Al", 0.8298, 0.4349, 0.5121], ["O", 0.6158, 0.8908, 0.7192], ["Ti", 0.3932, 0.6806, 0.3033], ["O", 0.5607, 0.4285, 0.24], ["O", 0.6116, 0.1916, 0.5847], ["O", 0.3427, 0.3217, 0.1995], ["O", 0.5799, 0.6596, 0.3217], ["Ti", 0.7592, 0.6659, 0.928], ["Ti", 0.57, 0.1402, 0.9975], ["O", 0.1962, 0.9013, 0.5584], ["O", 0.2639, 0.8216, 0.2717], ["O", 0.7345, 0.1963, 0.2954], ["Al", 0.7703, 0.9049, 0.7731], ["Al", 0.2787, 0.7967, 0.8887], ["O", 0.2214, 0.0694, 0.7261], ["Ti", 0.2136, 0.4456, 0.1923], ["O", 0.2513, 0.8573, 0.0412], ["O", 0.5418, 0.5018, 0.545], ["O", 0.4307, 0.5175, 0.0397], ["Ti", 0.0413, 0.9987, 0.7616], ["Al", 0.3109, 0.9572, 0.6521], ["O", 0.3637, 0.8551, 0.7561], ["O", 0.9365, 0.5007, 0.4081], ["Al", 0.9891, 0.0146, 0.4433], ["Al", 0.6809, 0.2469, 0.4427], ["Ti", 0.7721, 0.0326, 0.2704], ["Ti", 0.4395, 0.3033, 0.8045], ["O", 0.6561, 0.6656, 0.0638], ["Al", 0.169, 0.2479, 0.4187], ["O", 0.4947, 0.1331, 0.8067], ["O", 0.0613, 0.9013, 0.353], ["Ti", 0.0966, 0.5044, 0.4935], ["Ti", 0.8417, 0.1756, 0.8851], ["Al", 0.0446, 0.1442, 0.2036], ["O", 0.4682, 0.7691, 0.1614], ["Ti", 0.8481, 0.9424, 0.0376], ["O", 0.8288, 0.6679, 0.2468], ["O", 0.9839, 0.6203, 0.7048], ["O", 0.1536, 0.0421, 0.1547], ["O", 0.9788, 0.8579, 0.0985], ["O", 0.188, 0.4376, 0.0282], ["O", 0.5243, 0.2259, 0.392], ["O", 0.4009, 0.5285, 0.39], ["O", 0.4053, 0.0333, 0.2393], ["O", 0.0282, 0.449, 0.8733], ["O", 0.5609, 0.4268, 0.789], ["O", 0.7597, 0.8491, 0.9252], ["O", 0.767, 0.5044, 0.6414], ["O", 0.4718, 0.6485, 0.6803], ["O", 0.0525, 0.1486, 0.3636], ["Ti", 0.3834, 0.5865, 0.5492], ["O", 0.4438, 0.2781, 0.9644], ["O", 0.9008, 0.2726, 0.9956], ["Ti", 0.1248, 0.8856, 0.1696], ["Ti", 0.0037, 0.4002, 0.0522], ["O", 0.9804, 0.4167, 0.6084], ["O", 0.7044, 0.4101, 0.4056], ["O", 0.7315, 0.0749, 0.0169], ["O", 0.1262, 0.2585, 0.5723], ["O", 0.9272, 0.6891, 0.9357], ["O", 0.0384, 0.1816, 0.7797], ["O", 0.7952, 0.5038, 0.8784], ["O", 0.8459, 0.4196, 0.1715], ["O", 0.6789, 0.2361, 0.8835], ["O", 0.2366, 0.5135, 0.5923], ["O", 0.3679, 0.2565, 0.6467], ["Al", 0.6798, 0.3925, 0.8943], ["Al", 0.6912, 0.7271, 0.2154], ["O", 0.0755, 0.2913, 0.1573], ["O", 0.8334, 0.2627, 0.5129], ["O", 0.354, 0.7339, 0.4618], ["O", 0.0482, 0.5248, 0.1715], ["Al", 0.4906, 0.661, 0.0412], ["O", 0.6415, 0.3938, 0.045], ["Al", 0.4172, 0.192, 0.2743], ["Al", 0.4344, 0.1782, 0.5205], ["Ti", 0.6948, 0.3431, 0.196], ["Al", 0.6132, 0.5508, 0.6816], ["O", 0.1931, 0.6536, 0.8605], ["O", 0.1606, 0.4023, 0.3714], ["O", 0.4429, 0.0285, 0.5853], ["O", 0.1093, 0.6623, 0.4471], ["Al", 0.5074, 0.7727, 0.7739], ["O", 0.9245, 0.8635, 0.7363], ["O", 0.2703, 0.3643, 0.8129], ["Ti", 0.2017, 0.2342, 0.7144], ["Ti", 0.3922, 0.9199, 0.1306], ["O", 0.987, 0.0595, 0.5968]]}, "run_times": ["r²SCAN and HSE06 on the channel's crystal in our DFT code (8 atoms): 44 s on 16 vCPUs (Intel Xeon).", "melt, quench and vibrations of the glass with PET-MAD, 6 runs (110 atoms): 818 to 1,363 s each on 4 vCPUs (Intel Xeon).", "r²SCAN relaxation of the glass in our DFT code, 6 runs (110 atoms): 114 to 442 s each on 16 vCPUs (AMD EPYC, Intel Xeon).", "levels of the glass in our DFT code, once with HSE06 and twice with dielectric-dependent PBE0, 6 runs (110 atoms): 258 to 387 s each on 16 vCPUs (AMD EPYC, Intel Xeon).", "melt and quench of the insulator on the channel with PET-MAD, 10 runs (236 atoms): 749 to 1,516 s each on 16 vCPUs (AMD EPYC, Intel Xeon).", "r²SCAN relaxation of the stack in our DFT code, 10 runs (236 atoms): 211 to 772 s each on 16 vCPUs (AMD EPYC, Intel Xeon)."]}